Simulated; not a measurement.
{"material": "amorphous SiO₂/largely crystalline HfO₂ with an oxide layer of 50% Hg and 50% Lu", "family": "dipole layers between amorphous silica and largely crystalline hafnia", "design": {"dopant": "Lu", "codopant": "Hg", "share": 50}, "added_cations_1e14_per_cm2": {"Hg": 3.63, "Lu": 3.63}, "method": "Learned potentials made this structure. NEP89 quenched the two films, and PET-MAD relaxed them, and then, with every mass set to 25 u, melted the middle of the stack at 5000 K, held it at 3200 K for 4.5 ps, cooled it to 1400 K in 9 ps and then to 100 K, and relaxed it. r²SCAN at 500 eV (PAW, Γ point, dipole correction) then relaxed it for up to 12 steps, towards 0.12 eV/Å. Atoms tagged 0 stayed where the potentials put them, and those tagged 2 moved as one body. The undoped stacks' and crystalline oxides' values were calculated beforehand in the DFT code, with the same PAW files. A threshold shift is the vacuum step of a blank, which is the same stack with a layer of HfO₂, less this stack's.", "check_against_measurements": "This method missed its check: for six elements, differences between mean shifts were 0.32 V off, where 0.25 was allowed and predicting no change gives 0.44. That supports a large change's direction, and not its size. The other quantities are unchecked. No measured shift was compared for Hg. No measured shift was compared for Lu.", "limits": "There is no silicon channel, gate metal or fixed charge, and the layer was put at the interface by hand. The potentials have no explicit long-range electrostatics. PET-MAD's energies favour large dipoles more than r²SCAN's do, so it probably exaggerates differences between layers. The slab's free faces can set its gap. The melt's height is fixed by an assumed volume for each oxide, which the added thickness mostly repeats.", "note": "This is one small glass. Its step scatters from glass to glass by 0.6 to 1.2 V, depending on the layer, so only the mean of many is a prediction. A state's shares are as the DFT code divides it among the atoms, and another division would give other shares.", "zero_of_the_shifts": "The blank only adds HfO₂ to HfO₂, which should shift nothing, yet its vacuum step lies 0.26 ± 0.05 V from that of the stack with no layer, for an unknown cause. So the zero of these shifts is unsure by about that much, and those from the blank were mostly more negative than the measured ones.", "left_out_of_the_mean_because": "the gap was under 0.2 eV", "r2SCAN": {"vacuum_step_hafnia_less_silica_eV": -1.55, "slab_gap_eV": 0.026, "highest_filled_state_shares": {"O": 0.92, "Si": 0.01, "Hf": 0.02, "Lu": 0.02, "Hg": 0.01}, "lowest_empty_state_shares": {"O": 0.91, "Si": 0.01, "Hf": 0.04, "Lu": 0.03, "Hg": 0.02}, "threshold_shift_V": 0.181, "largest_force_left_eV_per_angstrom": 0.102, "dopants": {"Hg": {"effective_coordination_number": 1.74, "oxygen_bond_angstrom": 2.107, "share_of_its_oxygens_on_Si": 0.17, "share_of_its_oxygens_on_Hf": 0.83}, "Lu": {"effective_coordination_number": 5.09, "oxygen_bond_angstrom": 2.172, "share_of_its_oxygens_on_Si": 0.5, "share_of_its_oxygens_on_Hf": 0.5}}, "Si_O_Si_bridges": 43, "oxygens_on_one_Si": 11, "O_O_bonds": 0}, "structure_from_the_learned_potentials": {"cell_angstrom": [10.5, 10.5, 29.0], "elements": "O O Si O O O O Si Si O O Si O O O Si O O Si Si Si O O Si O O O Si O O Si Si O O O O O Si Si O O O Si Si O O Si O O Si O O O O O O O O O Si O Si Si O O O O Si Si O O Si Hf O O O Hf Hf O O O Hf O Hf O Hf Hf O O Hf Hf O O O O Hf O O O O Hf Hf O Hf Hf O O O O O O O O O Hf Hf Hf Hf O O O O O Hf O O Hf O O O O Hf O O O Hf Hf O O O Hf O O O O O O O O O Lu Hg O Lu Lu Hg O O Lu O Hg Hg", "tags": "100010111010110001101101111100110011101101010001000101011110010100001000112212121111212222222122211212122112112211121222122111111112122211221221111111111111111111", "positions_angstrom": [[9.577, 2.771, 10.366], [0.514, 7.755, 7.956], [7.578, 5.099, 5.995], [5.448, 2.96, 7.349], [10.27, 0.377, 11.156], [6.96, 9.418, 5.778], [6.198, 6.962, 12.536], [8.135, 2.702, 11.184], [2.571, 0.595, 9.324], [1.35, 4.02, 5.41], [4.463, 10.142, 12.829], [0.034, 3.964, 6.395], [1.277, 1.566, 9.363], [4.685, 8.52, 14.902], [3.249, 5.728, 5.641], [6.077, 6.374, 8.248], [7.47, 6.648, 5.421], [9.985, 6.174, 9.801], [10.265, 1.394, 9.896], [3.808, 7.034, 6.405], [4.165, 3.726, 11.46], [7.81, 4.043, 11.934], [5.039, 7.69, 5.576], [9.784, 5.754, 13.822], [1.286, 6.855, 11.635], [7.872, 10.03, 10.39], [5.426, 4.798, 11.527], [5.452, 6.388, 11.226], [6.71, 7.757, 7.682], [0.316, 5.029, 7.586], [6.796, 0.541, 9.726], [4.306, 0.508, 11.479], [4.504, 6.445, 7.779], [2.979, 3.756, 7.482], [8.168, 1.501, 12.263], [2.881, 0.112, 10.833], [9.303, 6.348, 12.389], [4.164, 3.02, 8.306], [10.185, 6.965, 11.202], [4.326, 2.105, 11.651], [4.05, 3.232, 5.158], [2.035, 6.05, 9.284], [5.555, 2.891, 5.743], [9.044, 9.842, 11.495], [9.461, 0.794, 8.589], [3.743, 1.508, 8.714], [9.966, 0.881, 7.059], [5.438, 0.042, 10.448], [0.534, 10.145, 6.747], [2.902, 4.169, 5.89], [2.411, 9.718, 8.486], [6.238, 6.507, 9.831], [6.595, 4.036, 5.23], [4.203, 3.871, 13.26], [0.008, 2.388, 6.783], [8.458, 5.196, 14.592], [6.365, 10.313, 14.57], [3.9, 6.882, 11.045], [2.41, 3.188, 15.432], [0.559, 6.25, 8.597], [9.084, 4.483, 5.829], [4.756, 10.096, 14.43], [1.488, 8.949, 7.4], [4.245, 3.775, 9.731], [8.576, 0.774, 6.249], [6.12, 1.372, 5.567], [6.996, 5.216, 7.53], [7.029, 0.372, 6.504], [2.493, 6.098, 10.833], [2.605, 8.134, 6.514], [6.599, 0.377, 8.128], [6.583, 7.89, 6.057], [4.53, 6.914, 16.14], [0.158, 1.158, 18.9], [6.53, 5.5, 23.834], [1.611, 0.252, 22.028], [6.596, 1.614, 18.583], [2.722, 8.999, 22.31], [3.014, 6.343, 14.719], [9.388, 3.75, 21.83], [5.445, 5.333, 15.562], [4.244, 3.364, 19.738], [8.211, 8.825, 20.225], [8.628, 3.969, 19.238], [4.088, 2.002, 23.798], [8.849, 6.572, 16.394], [0.136, 0.249, 23.415], [4.141, 0.253, 21.834], [9.337, 2.002, 23.79], [2.725, 2.002, 22.319], [7.972, 5.499, 22.306], [9.335, 5.505, 23.785], [6.532, 8.995, 23.835], [0.219, 9.3, 19.868], [1.279, 2.0, 23.842], [5.387, 0.246, 23.419], [4.139, 3.749, 21.835], [7.634, 10.452, 18.354], [9.276, 7.716, 17.921], [6.858, 3.748, 22.027], [3.28, 7.213, 19.355], [5.385, 7.247, 23.412], [3.086, 3.522, 18.033], [5.386, 3.748, 23.42], [7.974, 1.999, 22.312], [0.059, 4.064, 19.068], [0.334, 5.109, 16.589], [1.608, 3.75, 22.029], [8.109, 2.665, 17.634], [2.844, 9.01, 20.093], [9.386, 7.249, 21.823], [6.858, 0.248, 22.025], [1.192, 6.701, 19.207], [5.388, 2.047, 16.971], [3.443, 1.912, 16.615], [0.133, 3.75, 23.418], [9.169, 0.197, 19.658], [2.722, 5.502, 22.312], [1.278, 5.502, 23.836], [9.39, 0.254, 21.827], [9.774, 8.471, 10.995], [4.136, 7.247, 21.828], [6.531, 1.996, 23.838], [1.853, 0.323, 19.501], [8.116, 5.159, 17.547], [8.095, 2.01, 20.147], [1.563, 4.936, 18.165], [4.994, 7.55, 18.162], [8.417, 5.734, 20.169], [6.894, 2.952, 14.736], [2.626, 0.523, 17.72], [0.133, 7.249, 23.41], [3.189, 5.337, 20.072], [1.605, 7.25, 22.018], [4.088, 8.998, 23.785], [7.972, 8.999, 22.304], [2.519, 4.546, 14.033], [6.057, 3.83, 18.919], [6.856, 7.249, 22.017], [1.28, 8.997, 23.835], [9.889, 7.444, 19.768], [9.337, 9.0, 23.78], [4.086, 5.502, 23.79], [2.61, 2.021, 20.258], [0.538, 4.755, 13.649], [5.08, 1.57, 19.778], [10.097, 7.059, 14.779], [2.673, 4.617, 11.563], [2.976, 6.475, 17.427], [7.083, 2.114, 10.038], [6.513, 4.601, 13.49], [6.678, 8.281, 18.975], [3.753, 0.577, 15.153], [6.609, 3.894, 16.643], [7.06, 8.349, 13.907], [1.798, 8.102, 14.541], [9.84, 1.414, 15.153], [7.203, 7.499, 15.784], [7.915, 1.242, 14.243], [8.602, 9.566, 13.046], [0.656, 10.353, 14.768], [10.28, 3.208, 16.011]]}, "structure_after_r2SCAN": {"cell_angstrom": [10.5, 10.5, 29.0], "elements": "O O Si O O O O Si Si O O Si O O O Si O O Si Si Si O O Si O O O Si O O Si Si O O O O O Si Si O O O Si Si O O Si O O Si O O O O O O O O O Si O Si Si O O O O Si Si O O Si Hf O O O Hf Hf O O O Hf O Hf O Hf Hf O O Hf Hf O O O O Hf O O O O Hf Hf O Hf Hf O O O O O O O O O Hf Hf Hf Hf O O O O O Hf O O Hf O O O O Hf O O O Hf Hf O O O Hf O O O O O O O O O Lu Hg O Lu Lu Hg O O Lu O Hg Hg", "tags": "100010111010110001101101111100110011101101010001000101011110010100001000112212121111212222222122211212122112112211121222122111111112122211221221111111111111111111", "positions_angstrom": [[9.58, 2.795, 10.339], [0.514, 7.755, 7.956], [7.578, 5.099, 5.995], [5.448, 2.96, 7.349], [10.224, 0.408, 11.154], [6.96, 9.418, 5.778], [6.197, 6.897, 12.558], [8.151, 2.722, 11.148], [2.57, 0.595, 9.316], [1.35, 4.02, 5.41], [4.448, 10.05, 12.799], [0.034, 3.964, 6.395], [1.281, 1.574, 9.371], [4.651, 8.4, 14.899], [3.249, 5.728, 5.641], [6.077, 6.374, 8.248], [7.47, 6.648, 5.421], [9.979, 6.16, 9.797], [10.265, 1.408, 9.878], [3.808, 7.034, 6.405], [4.176, 3.66, 11.442], [7.78, 4.071, 11.895], [5.039, 7.69, 5.576], [9.746, 5.647, 13.771], [1.289, 6.765, 11.666], [7.882, 9.997, 10.409], [5.436, 4.742, 11.549], [5.458, 6.334, 11.236], [6.71, 7.757, 7.682], [0.316, 5.029, 7.586], [6.791, 0.485, 9.724], [4.305, 0.444, 11.463], [4.504, 6.445, 7.779], [2.979, 3.756, 7.482], [8.242, 1.699, 12.392], [2.863, 0.106, 10.829], [9.276, 6.311, 12.364], [4.164, 3.02, 8.306], [10.208, 6.914, 11.206], [4.376, 2.043, 11.632], [4.05, 3.232, 5.158], [2.028, 6.033, 9.297], [5.555, 2.891, 5.743], [9.088, 9.784, 11.464], [9.461, 0.794, 8.589], [3.743, 1.508, 8.714], [9.966, 0.881, 7.059], [5.435, -0.03, 10.43], [0.534, 10.145, 6.747], [2.902, 4.169, 5.89], [2.411, 9.718, 8.486], [6.237, 6.478, 9.841], [6.595, 4.036, 5.23], [4.204, 3.784, 13.26], [0.008, 2.388, 6.783], [8.437, 5.042, 14.532], [6.372, 10.16, 14.53], [3.899, 6.806, 11.069], [2.391, 3.056, 15.403], [0.559, 6.25, 8.597], [9.084, 4.483, 5.829], [4.758, 9.956, 14.389], [1.488, 8.949, 7.4], [4.265, 3.763, 9.734], [8.576, 0.774, 6.249], [6.12, 1.372, 5.567], [6.996, 5.216, 7.53], [7.029, 0.372, 6.504], [2.493, 6.026, 10.841], [2.605, 8.134, 6.514], [6.599, 0.377, 8.128], [6.583, 7.89, 6.057], [4.544, 6.791, 16.128], [0.185, 1.0, 18.921], [6.618, 5.313, 23.828], [1.699, 0.065, 22.022], [6.626, 1.438, 18.664], [2.81, 8.812, 22.304], [3.022, 6.167, 14.732], [9.476, 3.563, 21.823], [5.47, 5.196, 15.586], [4.188, 3.242, 19.742], [8.268, 8.609, 20.212], [8.73, 3.775, 19.265], [4.176, 1.815, 23.792], [8.842, 6.375, 16.391], [0.224, 0.061, 23.409], [4.229, 0.065, 21.828], [9.425, 1.814, 23.783], [2.813, 1.814, 22.312], [8.06, 5.312, 22.3], [9.423, 5.317, 23.779], [6.62, 8.808, 23.828], [0.268, 9.108, 19.836], [1.367, 1.813, 23.836], [5.475, 0.059, 23.413], [4.227, 3.562, 21.828], [7.632, 10.284, 18.406], [9.326, 7.478, 17.914], [6.946, 3.56, 22.021], [3.323, 7.041, 19.36], [5.473, 7.06, 23.406], [3.066, 3.368, 18.008], [5.474, 3.561, 23.414], [8.062, 1.812, 22.306], [0.125, 3.926, 19.013], [0.309, 4.987, 16.528], [1.696, 3.563, 22.022], [8.072, 2.481, 17.66], [2.908, 8.84, 20.096], [9.474, 7.061, 21.817], [6.946, 0.061, 22.018], [1.262, 6.523, 19.204], [5.337, 1.848, 17.091], [3.415, 1.745, 16.6], [0.221, 3.562, 23.411], [9.219, -0.004, 19.66], [2.81, 5.314, 22.306], [1.366, 5.315, 23.83], [9.478, 0.066, 21.821], [9.858, 8.443, 11.014], [4.224, 7.06, 21.822], [6.619, 1.809, 23.832], [1.868, 0.116, 19.478], [8.117, 4.922, 17.547], [8.164, 1.835, 20.146], [1.589, 4.819, 18.052], [5.025, 7.381, 18.155], [8.492, 5.545, 20.153], [6.835, 2.819, 14.791], [2.622, 0.336, 17.697], [0.221, 7.062, 23.403], [3.269, 5.161, 20.082], [1.693, 7.063, 22.011], [4.176, 8.81, 23.778], [8.06, 8.811, 22.298], [2.481, 4.411, 13.994], [6.007, 3.631, 18.964], [6.944, 7.062, 22.011], [1.368, 8.809, 23.828], [9.951, 7.233, 19.756], [9.425, 8.813, 23.774], [4.174, 5.315, 23.784], [2.698, 1.802, 20.237], [0.504, 4.658, 13.599], [5.181, 1.448, 20.01], [10.013, 6.95, 14.751], [2.672, 4.534, 11.557], [3.001, 6.328, 17.412], [7.088, 2.047, 10.098], [6.43, 4.493, 13.552], [6.708, 8.04, 19.021], [3.792, 0.469, 15.128], [6.516, 3.708, 16.712], [7.163, 8.219, 13.9], [1.802, 7.936, 14.572], [9.809, 1.232, 15.272], [7.218, 7.356, 15.793], [7.915, 1.123, 14.302], [8.61, 9.606, 13.016], [0.64, 10.178, 14.873], [10.268, 3.071, 15.978]]}, "run_times": ["melt and quench of 2 cells with the learned potential PET-MAD, 64 runs (162 atoms): 2,402 to 5,779 s each on 4 vCPUs (AMD EPYC, Intel Xeon).", "r²SCAN relaxation, 122 runs (162 atoms): 155 to 1,559 s each on 16 vCPUs (AMD EPYC, Intel Xeon).", "HSE06 single point, 3 runs (162 atoms): 502 to 911 s each on 16 vCPUs (AMD EPYC, Intel Xeon)."]}